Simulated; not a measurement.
{"formula": "LiAg2PSe4", "space_group": "I-4", "property": "electric field gradients and quadrupole couplings", "method": {"name": "r²SCAN", "program": "dft", "known_error": "In our tests on 74 crystals, 83 quadrupole couplings of various elements lay typically 10% from the measured ones, and within 25% four times in five, though small ones can be far off."}, "notes": ["The gradients are for atoms at rest. Vzz is the tensor's principal value of largest size. A coupling is the size of eQVzz/h, for the isotope's tabulated quadrupole moment Q (Stone, IAEA, INDC(NDS)-0833, 2021). A site's number counts its element's sites in the structure's order.", "The remaining notes are on the crystal's structure and ground state.", "r²SCAN puts Cu's and Ag's filled d levels too high, so such a compound's gap is typically 0.6 to 1.1 eV too narrow, and can close."], "structure": {"cell": {"a": 5.917, "c": 11.06}, "sites": [["Li", "2a", 0, 0, 0], ["Ag", "2b", 0, 0, 0.5], ["Ag", "2c", 0, 0.5, 0.25], ["P", "2d", 0, 0.5, 0.75], ["Se", "8g", 0.2083, 0.276, 0.8674]], "relaxed_in": "r²SCAN", "starting_structure": "a calculated one from the Alexandria database"}, "values": {"sites": {"Li": {"Vzz_1e21_V_per_m2": -0.047, "asymmetry": 0.0, "Vzz_axis": "along c", "isotope": "7Li", "quadrupole_coupling_size_MHz": 0.046, "highest_NQR_line_MHz": 0.023}, "Ag1": {"Vzz_1e21_V_per_m2": -1.53, "asymmetry": 0.0}, "Ag2": {"Vzz_1e21_V_per_m2": 10.0, "asymmetry": 0.0}, "P": {"Vzz_1e21_V_per_m2": -0.11, "asymmetry": 0.0}, "Se": {"Vzz_1e21_V_per_m2": 46.1, "asymmetry": 0.19}}}, "ground_state": {"method": "r²SCAN", "program": "dft", "energy_above_hull_meV_per_atom": 24, "magnetic_order": "none"}, "run_times": {"this_property": ["r²SCAN single point with electric field gradients (8 atoms, 200 k-points): 20 s on 4 vCPUs (Intel Xeon)."]}}